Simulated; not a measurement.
{"material": "amorphous SiO₂/largely crystalline HfO₂ with an oxide layer of 75% Ti and 25% Lu", "family": "dipole layers between amorphous silica and largely crystalline hafnia", "design": {"dopant": "Ti", "codopant": "Lu", "share": 25}, "added_cations_1e14_per_cm2": {"Lu": 1.81, "Ti": 5.44}, "method": "Learned potentials made this structure. NEP89 quenched the two films, and PET-MAD relaxed them, and then, with every mass set to 25 u, melted the middle of the stack at 5000 K, held it at 3200 K for 4.5 ps, cooled it to 1400 K in 9 ps and then to 100 K, and relaxed it. r²SCAN at 500 eV (PAW, Γ point, dipole correction) then relaxed it for up to 12 steps, towards 0.12 eV/Å. Atoms tagged 0 stayed where the potentials put them, and those tagged 2 moved as one body. The undoped stacks' and crystalline oxides' values were calculated beforehand in the DFT code, with the same PAW files. A threshold shift is the vacuum step of a blank, which is the same stack with a layer of HfO₂, less this stack's.", "check_against_measurements": "This method missed its check: for six elements, differences between mean shifts were 0.32 V off, where 0.25 was allowed and predicting no change gives 0.44. That supports a large change's direction, and not its size. The other quantities are unchecked. No measured shift was compared for Lu. Measured with Ti alone, in other stacks: about +0.25 V for 1 nm of its oxide (Maeng et al., Applied Physics Letters 96, 082905, 2010).", "limits": "There is no silicon channel, gate metal or fixed charge, and the layer was put at the interface by hand. The potentials have no explicit long-range electrostatics. PET-MAD's energies favour large dipoles more than r²SCAN's do, so it probably exaggerates differences between layers. The slab's free faces can set its gap. The melt's height is fixed by an assumed volume for each oxide, which the added thickness mostly repeats.", "note": "This is one small glass. Its step scatters from glass to glass by 0.6 to 1.2 V, depending on the layer, so only the mean of many is a prediction. A state's shares are as the DFT code divides it among the atoms, and another division would give other shares.", "zero_of_the_shifts": "The blank only adds HfO₂ to HfO₂, which should shift nothing, yet its vacuum step lies 0.26 ± 0.05 V from that of the stack with no layer, for an unknown cause. So the zero of these shifts is unsure by about that much, and those from the blank were mostly more negative than the measured ones. This layer's mean shift is negative from the blank and positive from the stack with no layer, so the calculation doesn't show which way it moves a threshold.", "threshold_shift_of_all_cells_V": {"mean": -0.099, "standard_error": 0.064, "cells": 126, "mean_from_the_stack_with_no_layer": 0.167}, "r2SCAN": {"vacuum_step_hafnia_less_silica_eV": -1.199, "slab_gap_eV": 3.33, "highest_filled_state_shares": {"O": 0.95, "Si": 0.01, "Hf": 0.03, "Ti": 0.01, "Lu": 0.0}, "lowest_empty_state_shares": {"O": 0.18, "Si": 0.01, "Hf": 0.01, "Ti": 0.8, "Lu": 0.01}, "threshold_shift_V": -0.166, "largest_force_left_eV_per_angstrom": 0.1, "dopants": {"Lu": {"effective_coordination_number": 5.29, "oxygen_bond_angstrom": 2.207, "share_of_its_oxygens_on_Si": 0.09, "share_of_its_oxygens_on_Hf": 0.73}, "Ti": {"effective_coordination_number": 4.13, "oxygen_bond_angstrom": 1.862, "share_of_its_oxygens_on_Si": 0.36, "share_of_its_oxygens_on_Hf": 0.6}}, "Si_O_Si_bridges": 42, "oxygens_on_one_Si": 12, "O_O_bonds": 0}, "structure_from_the_learned_potentials": {"cell_angstrom": [10.5, 10.5, 29.0], "elements": "O O O O O Si Si O Si Si Si Si O O O O O O Si O O O Si O Si Si O Si Si O O O O O O Si O O O O Si O O O O Si Si Si O O O Si Si Si O O O O O O O Si O O O Si O O Si Si O O Hf O O O Hf Hf O O O O Hf O O Hf O O Hf O Hf O O O Hf O O O O O Hf Hf O O O O O O O Hf O O O O O O O Hf Hf Hf Hf O O O O O Hf O O Hf Hf O O Hf Hf O O Hf Hf O Hf Hf O O O O Ti Lu Ti O O O O O Lu O Ti O O O Ti O Ti Ti O O O", "tags": "00011101110100101100001110110011101000110001010010101100001001111000111112211211212111211122221112222112222221121112112221112222221211211211122111111111111111111111111", "positions_angstrom": [[0.65, 7.372, 8.661], [7.923, 1.244, 8.89], [8.606, 9.774, 5.877], [3.621, 2.183, 12.635], [3.463, 9.234, 9.79], [7.348, 7.265, 9.978], [7.054, 9.508, 6.32], [7.132, 5.996, 10.998], [8.132, 2.845, 9.273], [6.164, 4.672, 10.975], [3.577, 5.791, 7.252], [3.247, 8.012, 15.427], [9.646, 9.429, 8.185], [1.666, 3.479, 5.325], [6.073, 8.271, 10.191], [0.365, 2.667, 7.423], [0.93, 2.392, 11.921], [2.18, 5.604, 11.276], [6.63, 6.561, 7.055], [2.725, 1.775, 6.946], [2.504, 6.864, 6.653], [7.392, 6.573, 8.5], [2.454, 2.192, 11.501], [2.518, 0.552, 11.255], [4.652, 5.137, 16.003], [6.426, 0.661, 8.627], [5.549, 0.363, 9.933], [9.97, 3.087, 11.723], [10.016, 9.482, 6.616], [9.395, 3.806, 5.552], [9.462, 2.956, 10.168], [8.838, 7.932, 10.173], [9.602, 8.373, 14.974], [0.58, 0.2, 6.434], [4.798, 9.657, 12.086], [1.262, 1.297, 7.436], [8.175, 3.65, 7.865], [7.003, 2.709, 5.626], [6.869, 3.457, 10.154], [4.72, 5.055, 10.376], [0.353, 3.848, 6.276], [1.536, 0.612, 8.865], [5.041, 6.431, 7.344], [6.74, 2.775, 14.382], [3.737, 4.37, 6.506], [0.302, 7.367, 14.57], [5.783, 1.675, 5.935], [3.136, 2.977, 5.941], [10.275, 4.664, 11.942], [4.432, 2.27, 5.208], [6.197, 5.517, 15.618], [7.929, 3.869, 6.279], [3.119, 4.855, 10.177], [2.068, 10.085, 10.012], [6.676, 9.743, 7.892], [6.801, 7.912, 6.15], [5.627, 1.62, 7.57], [6.175, 0.134, 5.493], [4.274, 3.947, 14.926], [0.434, 5.36, 6.893], [0.163, 8.031, 6.2], [10.174, 8.461, 9.386], [0.747, 9.206, 10.376], [5.898, 4.379, 12.569], [1.746, 8.026, 14.881], [0.928, 6.899, 7.106], [2.892, 5.455, 8.683], [7.207, 5.324, 6.168], [4.964, 9.443, 10.504], [1.062, 5.493, 12.5], [2.831, 3.236, 10.311], [0.445, 6.923, 12.991], [8.815, 5.103, 16.183], [1.524, 0.203, 21.779], [10.268, 8.308, 23.789], [0.511, 9.582, 16.996], [5.034, 5.468, 19.572], [3.272, 1.619, 22.262], [1.657, 1.171, 18.121], [10.268, 1.322, 20.044], [6.773, 0.25, 23.734], [3.221, 9.392, 19.446], [10.27, 6.868, 22.266], [3.288, 8.838, 16.837], [10.202, 3.45, 14.702], [8.717, 10.3, 19.698], [5.02, 7.982, 21.975], [6.868, 8.613, 16.342], [10.238, 2.525, 18.096], [3.463, 4.208, 19.78], [5.021, 9.456, 23.364], [8.532, 5.454, 21.78], [3.271, 0.25, 23.735], [8.518, 7.98, 21.978], [8.61, 2.11, 14.666], [4.899, 1.654, 18.164], [6.818, 6.691, 20.124], [6.767, 8.308, 23.792], [5.02, 2.734, 21.972], [6.772, 5.499, 23.734], [5.021, 4.205, 23.363], [1.485, 0.552, 16.15], [6.803, 1.209, 20.109], [10.274, 5.499, 23.739], [3.271, 5.5, 23.737], [3.272, 8.31, 23.79], [8.532, 0.202, 21.78], [1.523, 5.452, 21.78], [10.273, 0.248, 23.737], [9.091, 9.702, 16.423], [6.532, 4.208, 19.44], [8.521, 2.731, 21.977], [3.209, 1.425, 20.137], [8.542, 8.802, 18.248], [6.578, 7.47, 13.483], [1.52, 7.981, 21.979], [3.749, 6.46, 15.65], [1.448, 10.433, 19.747], [3.269, 6.87, 22.264], [6.768, 6.87, 22.266], [1.521, 9.455, 23.365], [1.996, 6.642, 18.078], [8.056, 6.167, 17.744], [1.799, 4.792, 13.771], [5.026, 0.207, 21.779], [10.273, 3.058, 23.787], [8.521, 9.454, 23.364], [6.769, 3.06, 23.788], [1.524, 2.731, 21.975], [1.523, 4.204, 23.364], [8.376, 5.384, 19.641], [3.273, 3.059, 23.789], [3.298, 6.732, 20.179], [1.611, 5.44, 19.647], [6.77, 1.621, 22.264], [10.243, 6.162, 20.052], [2.186, 0.304, 14.301], [8.524, 4.204, 23.364], [4.951, 0.267, 19.658], [8.88, 3.501, 19.134], [3.126, 2.802, 18.364], [10.272, 1.618, 22.263], [5.022, 5.455, 21.778], [4.154, 8.9, 14.416], [4.414, 4.465, 17.471], [5.034, 0.88, 14.243], [1.079, 4.204, 15.41], [6.292, 9.331, 14.405], [6.743, 5.78, 13.809], [10.41, 9.276, 19.967], [8.144, 3.193, 16.491], [8.396, 5.456, 14.229], [6.166, 9.31, 19.052], [10.135, 1.216, 15.974], [6.992, 2.504, 18.302], [1.259, 3.539, 19.055], [5.117, 2.84, 13.804], [2.077, 2.814, 16.362], [7.956, 0.2, 14.946], [5.034, 7.009, 18.169], [3.33, 7.793, 18.412], [8.927, 2.344, 12.69], [6.868, 7.956, 18.008], [3.684, 0.135, 13.331], [8.644, 0.921, 18.022], [10.445, 4.306, 17.102], [0.147, 6.037, 15.513]]}, "structure_after_r2SCAN": {"cell_angstrom": [10.5, 10.5, 29.0], "elements": "O O O O O Si Si O Si Si Si Si O O O O O O Si O O O Si O Si Si O Si Si O O O O O O Si O O O O Si O O O O Si Si Si O O O Si Si Si O O O O O O O Si O O O Si O O Si Si O O Hf O O O Hf Hf O O O O Hf O O Hf O O Hf O Hf O O O Hf O O O O O Hf Hf O O O O O O O Hf O O O O O O O Hf Hf Hf Hf O O O O O Hf O O Hf Hf O O Hf Hf O O Hf Hf O Hf Hf O O O O Ti Lu Ti O O O O O Lu O Ti O O O Ti O Ti Ti O O O", "tags": "00011101110100101100001110110011101000110001010010101100001001111000111112211211212111211122221112222112222221121112112221112222221211211211122111111111111111111111111", "positions_angstrom": [[0.65, 7.372, 8.661], [7.923, 1.244, 8.89], [8.606, 9.774, 5.877], [3.73, 2.248, 12.567], [3.464, 9.225, 9.77], [7.369, 7.276, 9.966], [7.054, 9.508, 6.32], [7.18, 6.005, 10.986], [8.176, 2.839, 9.265], [6.219, 4.677, 10.939], [3.577, 5.791, 7.252], [3.377, 8.136, 15.32], [9.646, 9.429, 8.185], [1.666, 3.479, 5.325], [6.072, 8.254, 10.154], [0.365, 2.667, 7.423], [1.0, 2.422, 11.905], [2.297, 5.692, 11.226], [6.63, 6.561, 7.055], [2.725, 1.775, 6.946], [2.504, 6.864, 6.653], [7.392, 6.573, 8.5], [2.524, 2.225, 11.476], [2.576, 0.586, 11.223], [4.801, 5.28, 15.897], [6.426, 0.661, 8.627], [5.544, 0.36, 9.919], [10.067, 3.157, 11.649], [10.016, 9.482, 6.616], [9.395, 3.806, 5.552], [9.541, 2.975, 10.104], [8.848, 7.952, 10.171], [9.764, 8.552, 14.836], [0.58, 0.2, 6.434], [4.845, 9.654, 12.037], [1.262, 1.297, 7.436], [8.175, 3.65, 7.865], [7.003, 2.709, 5.626], [6.929, 3.446, 10.161], [4.79, 5.047, 10.307], [0.353, 3.848, 6.276], [1.536, 0.612, 8.865], [5.041, 6.431, 7.344], [6.849, 2.912, 14.374], [3.737, 4.37, 6.506], [0.434, 7.517, 14.427], [5.783, 1.675, 5.935], [3.136, 2.977, 5.941], [10.402, 4.733, 11.826], [4.432, 2.27, 5.208], [6.334, 5.672, 15.496], [7.929, 3.869, 6.279], [3.183, 4.87, 10.154], [2.085, 10.099, 10.012], [6.676, 9.743, 7.892], [6.801, 7.912, 6.15], [5.627, 1.62, 7.57], [6.175, 0.134, 5.493], [4.392, 4.066, 14.857], [0.434, 5.36, 6.893], [0.163, 8.031, 6.2], [10.19, 8.474, 9.39], [0.76, 9.226, 10.378], [5.964, 4.421, 12.529], [1.906, 8.131, 14.698], [0.928, 6.899, 7.106], [2.892, 5.455, 8.683], [7.207, 5.324, 6.168], [4.971, 9.426, 10.463], [1.156, 5.596, 12.411], [2.864, 3.262, 10.274], [0.52, 7.033, 12.856], [8.966, 5.285, 16.054], [1.683, 0.403, 21.647], [10.428, 8.508, 23.657], [0.664, 9.743, 16.907], [5.186, 5.652, 19.448], [3.431, 1.82, 22.13], [1.816, 1.344, 18.006], [10.425, 1.511, 19.9], [6.932, 0.45, 23.602], [3.385, 9.583, 19.311], [10.429, 7.068, 22.133], [3.367, 8.986, 16.715], [10.333, 3.6, 14.599], [8.866, 10.494, 19.578], [5.179, 8.183, 21.843], [7.046, 8.743, 16.232], [10.378, 2.705, 17.971], [3.61, 4.395, 19.67], [5.18, 9.656, 23.232], [8.691, 5.654, 21.647], [3.43, 0.45, 23.603], [8.677, 8.18, 21.845], [8.741, 2.258, 14.594], [5.054, 1.821, 18.034], [6.981, 6.89, 19.982], [6.926, 8.509, 23.66], [5.18, 2.934, 21.84], [6.931, 5.699, 23.602], [5.18, 4.405, 23.23], [1.636, 0.71, 16.056], [6.961, 1.408, 19.98], [10.433, 5.699, 23.607], [3.43, 5.701, 23.605], [3.431, 8.51, 23.658], [8.691, 0.403, 21.647], [1.682, 5.653, 21.648], [10.432, 0.448, 23.605], [9.258, 9.863, 16.318], [6.687, 4.398, 19.341], [8.68, 2.931, 21.845], [3.371, 1.614, 20.01], [8.713, 8.978, 18.141], [6.76, 7.602, 13.364], [1.679, 8.181, 21.846], [3.884, 6.592, 15.55], [1.601, 10.609, 19.626], [3.428, 7.07, 22.132], [6.928, 7.07, 22.133], [1.68, 9.655, 23.232], [2.169, 6.785, 17.941], [8.222, 6.345, 17.623], [1.914, 4.936, 13.681], [5.185, 0.407, 21.647], [10.432, 3.258, 23.654], [8.68, 9.654, 23.232], [6.928, 3.26, 23.656], [1.683, 2.931, 21.843], [1.682, 4.404, 23.232], [8.54, 5.566, 19.518], [3.432, 3.259, 23.656], [3.451, 6.923, 20.048], [1.764, 5.611, 19.519], [6.929, 1.821, 22.131], [10.406, 6.349, 19.926], [2.333, 0.4, 14.217], [8.684, 4.405, 23.232], [5.114, 0.444, 19.53], [9.039, 3.696, 19.012], [3.281, 2.977, 18.263], [10.432, 1.818, 22.13], [5.181, 5.656, 21.646], [4.335, 9.023, 14.37], [4.592, 4.631, 17.377], [5.206, 0.978, 14.139], [1.217, 4.346, 15.32], [6.474, 9.461, 14.298], [6.867, 5.9, 13.677], [10.554, 9.474, 19.872], [8.34, 3.364, 16.405], [8.51, 5.547, 14.094], [6.347, 9.505, 18.941], [10.293, 1.353, 15.842], [7.134, 2.698, 18.178], [1.415, 3.72, 18.915], [5.239, 2.932, 13.757], [2.208, 2.963, 16.248], [8.107, 0.348, 14.846], [5.189, 7.203, 18.05], [3.481, 7.966, 18.294], [8.987, 2.473, 12.616], [7.049, 8.122, 17.912], [3.826, 0.207, 13.272], [8.786, 1.096, 17.888], [10.605, 4.498, 16.98], [0.255, 6.202, 15.38]]}, "run_times": ["melt and quench of 2 cells with the learned potential PET-MAD, 64 runs (167 atoms): 2,076 to 5,847 s each on 4 vCPUs (AMD EPYC, Intel Xeon).", "r²SCAN relaxation, 128 runs (167 atoms): 122 to 1,165 s each on 16 vCPUs (AMD EPYC, Intel Xeon).", "HSE06 single point, 4 runs (167 atoms): 754 to 1,381 s each on 16 vCPUs (Intel Xeon)."]}